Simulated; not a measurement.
{"formula": "Mg4Ga", "space_group": "Imma", "property": "plasma frequency and Fermi velocity", "method": {"name": "r²SCAN", "program": "The DFT code and BoltzTraP2 26.3.1", "known_error": "In our tests on 28 metals, its plasma frequencies missed the measured ones by 13% in the median and were mostly too high, most of all in the magnets Fe and FeSn, at 1.7 and 2.6 times the measured."}, "notes": ["BoltzTraP2 interpolated the bands from 3306 irreducible k-points. The sums over the Fermi surface are at 300 K, without spin–orbit coupling. The plasma frequency is Drude's, unscreened. All electrons are taken to have one mean free path λ, which isn't calculated. Correlations that make electrons heavier are left out."], "structure": {"cell": {"a": 4.665, "b": 5.919, "c": 15.053}, "sites": [["Mg", "4a", 0, 0, 0], ["Mg", "4e", 0, 0.25, 0.4006], ["Mg", "8h", 0, 0.0023, 0.8053], ["Ga", "4e", 0, 0.25, 0.6123]], "relaxed_in": "r²SCAN", "starting_structure": "a calculated one from the Alexandria database"}, "values": {"plasma_frequency_eV": 6.26, "rms_fermi_velocity_1e5_m_per_s": 9.28, "resistivity_times_mean_free_path_1e-16_ohm_m2": 12.2, "lowest_plasma_frequency_eV": 5.88, "highest_plasma_frequency_eV": 6.62, "resistivity_times_mean_free_path_along_best_axis_1e-16_ohm_m2": 11.3, "resistivity_times_mean_free_path_along_worst_axis_1e-16_ohm_m2": 13.2}, "ground_state": {"method": "r²SCAN", "program": "dft", "energy_above_hull_meV_per_atom": 109, "magnetic_order": "none"}, "notes_on_the_results": {"notes": ["The plasma frequency is 6.62 eV along c, 6.25 along a and 5.88 along b, with a root mean square of 6.26. On their own k-mesh, these sums have 0.36 states per eV and atom at the Fermi level.", "The resistivity times λ is 11.3 × 10⁻¹⁶ Ω m² along c, 12.2 along a and 13.2 along b, with a harmonic mean of 12.2."]}, "run_times": {"this_property": ["r²SCAN single point with band energies, 10 runs (10 atoms, 240 k-points): from 5 s (bands at 192 k-points) to 26 s (bands at 1,653 k-points) on 16 vCPUs, summing to 2.3 min.", "BoltzTraP2, band interpolation and Boltzmann transport, 4 runs (10 atoms): from 10 s (8 bands, 77 irreducible k-points) to 18 s (9 bands, 1,178 irreducible k-points) on 4 vCPUs (Intel Xeon), summing to 58 s.", "BoltzTraP2, band interpolation and Boltzmann transport (10 atoms, 9 bands, 3,306 irreducible k-points): 48 s on 32 vCPUs (Intel Xeon).", "Together these used 66 vCPU-minutes."]}}